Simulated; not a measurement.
{"formula": "RbLaCuO3", "space_group": "C2/m", "property": "magnetic ordering temperature, exchange couplings and magnons", "method": {"name": "r²SCAN linear response, with a classical Monte Carlo", "program": "The DFT code and UppASD 6.0.2", "known_error": "On insulators it came within a fifth of the measured ordering temperature for 10 of 16 in our first test, but within a quarter for only 3 of 11 in a second, where it gave 0.5 to 5 times the measured one."}, "notes": ["The spins are turned slightly, with all the electrons free to relax, and the energy is mapped on E = −Σ J e·e over pairs of unit vectors, so a positive J favours parallel spins.", "The response is on a k-mesh of 48 points, with 252 empty bands and a smearing of 0.05 eV.", "The response leaves out the U with which the crystal was relaxed.", "The Curie–Weiss temperature is much rougher than an ordering temperature, and can have the wrong sign where couplings compete.", "A coupling's neighbours are the number of such pairs that an atom of its first site has, on average.", "With the same couplings, quantum spins S would have mean-field and Curie–Weiss temperatures (S + 1)/S times as large as these classical ones.", "On Cu, r²SCAN's magnons are probably too high, as Sr₂CuO₂Cl₂'s are by over half.", "The remaining notes are on the crystal's structure and ground state.", "In our tests on ten oxides and oxychlorides of divalent Cu, the gap in r²SCAN with a U missed measured ones by 0.4 eV on average, and was from 1.0 too narrow to 0.4 too wide.", "r²SCAN+U can choose the wrong magnetic order, or give one to a crystal that really has none."], "caution": "Some of these results are doubtful; see the notes after them.", "structure": {"cell": {"a": 13.347, "b": 3.961, "c": 7.696, "beta": 105.28}, "sites": [["Rb", "4i", 0.1403, 0, 0.0626], ["La", "4i", 0.1503, 0, 0.5806], ["Cu", "4i", 0.4913, 0, 0.7072], ["O", "4i", 0.0084, 0, 0.3056], ["O", "4i", 0.3386, 0, 0.6287], ["O", "4i", 0.3586, 0, 0.2326]], "relaxed_in": "r²SCAN+U (U = 3 eV on Cu)", "starting_structure": "a calculated one from the Alexandria database"}, "values": {"neel_temperature_K": null, "mean_field_temperature_K": 447, "curie_weiss_temperature_K": -337, "model_keeps_the_order": true, "magnon_bandwidth_meV": 457, "fastest_magnon_speed_km_per_s": 270, "mean_spins_with_what_they_induce_μB": {"Cu": 0.57}, "chief_couplings": [{"pair": "Cu–Cu", "distance_Å": 3.26, "neighbours": 1, "spins": "opposed", "J_meV": -0.7}, {"pair": "Cu–Cu", "distance_Å": 3.96, "neighbours": 2, "spins": "opposed", "J_meV": -50.0}, {"pair": "Cu–Cu", "distance_Å": 4.45, "neighbours": 1, "spins": "opposed", "J_meV": -0.09}, {"pair": "Cu–Cu", "distance_Å": 7.92, "neighbours": 2, "spins": "parallel", "J_meV": 7.3}, {"pair": "Cu–Cu", "distance_Å": 8.57, "neighbours": 4, "spins": "75% opposed", "J_meV": -0.01}]}, "ground_state": {"method": "r²SCAN+U", "program": "dft", "energy_above_hull_meV_per_atom": 0, "magnetic_order": "antiferromagnetic"}, "notes_on_the_results": {"notes": ["In this calculation it is an insulator.", "All of one atom's couplings add up to: Cu +116 meV. In such a sum each counts as positive where it favours this order. The model fades them out between 7 and 14 Å, and each sum is of the faded ones, though the chief couplings are given whole. In the model, parallel spins lie 101 meV per spin above this order, with the structure held.", "This order isn't quite stable in the model, but cooling it in UppASD finds nothing that is lower by a thousandth of its energy.", "In a classical Monte Carlo (UppASD) it orders at 24 K, against 447 K in mean field. Its couplings of over a twentieth of the strongest join the spins only into chains. The Monte Carlo's figure then rests on what little holds the order together, and on the shape of the sample that was simulated, so it isn't given as a value. Whether and where the real crystal orders would also depend on quantum fluctuations and on the anisotropy, which is left out.", "The magnons are from linear spin-wave theory without anisotropy. The long waves' speed in the slowest direction couldn't be settled."]}, "run_times": {"this_property": ["r²SCAN single point (24 atoms, 45 k-points, spin-polarised, light settings): 70 s on 16 vCPUs (Intel Xeon).", "r²SCAN single point with exchange couplings (24 atoms, 48 k-points, spin-polarised): 8.3 min on 16 vCPUs (Intel Xeon).", "UppASD, classical Heisenberg Monte Carlo temperature scan with the model's ground state and spin waves (4 spins and 232 couplings per cell, supercells of some thousands of spins): 21 s on 16 vCPUs (Intel Xeon).", "Together these used 2.6 vCPU-hours."]}}